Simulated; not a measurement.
{"formula": "Cs2EuCl4", "space_group": "I4/mmm", "property": "refractive index and optical absorption", "method": {"name": "r²SCAN+rVV10 by independent particles, moved to HSE06's gap, without excitons, local fields, phonons or spin–orbit coupling", "program": "dft", "known_error": "We have no test on magnets, and in our tests on 54 other crystals with direct gaps over 1.2 eV, it missed the refractive index measured below the gap by 3% on average."}, "notes": ["The onsets share the error of HSE06's gap. In our tests on three rock-salt chalcogenides of divalent europium, HSE06's gap was 1 to 1.5 eV narrower than the measured one, and we have no test on its other compounds.", "The remaining notes are on the crystal's structure and ground state.", "r²SCAN can make the volume of a compound of divalent Eu 5% too small.", "r²SCAN puts europium's filled 4f states too high, so the real gap may be much wider than r²SCAN's.", "r²SCAN+rVV10 can choose the wrong magnetic order, or give one to a crystal that really has none."], "caution": "Some of these results are doubtful; see the notes after them.", "values": {"refractive_index_at_long_wavelengths": 1.61, "electronic_permittivity": 2.58, "refractive_index_at_589_nm": 1.64, "refractive_index_at_589_nm_by_polarisation": {"across c": 1.65, "along c": 1.62}, "birefringence_at_long_wavelengths": 0.013, "birefringence_at_589_nm": 0.025, "abbe_number": 20, "onset_of_direct_absorption_at_1_per_μm_eV": 2.97, "onset_above_band_gap_eV": 0.05, "onset_of_direct_absorption_at_10_per_μm_eV": 3.81, "direct_absorption_at_589_nm_per_μm": 0, "efficiency_of_an_ideal_solar_cell_0.5_μm_thick_by_direct_absorption_percent": 4.7}, "structure": {"cell": {"a": 5.536, "c": 17.249}, "sites": [["Cs", "4e", 0, 0, 0.3588], ["Eu", "2a", 0, 0, 0], ["Cl", "4c", 0, 0.5, 0], ["Cl", "4e", 0, 0, 0.1638]], "relaxed_in": "r²SCAN+rVV10", "starting_structure": "a calculated one, made by putting other elements into a structure from the Materials Project or the Crystallography Open Database and relaxing it with the learned potential PET-OMat"}, "ground_state": {"method": "r²SCAN+rVV10", "program": "dft", "energy_above_hull_meV_per_atom": 25, "magnetic_order": "ferromagnetic", "kind_of_order_is_decided_in_this_method": false}, "notes_on_the_results": {"notes": ["Every transition is moved up by 1.94 eV, which makes the least direct gap 2.92 eV, as in HSE06. That is also its band gap.", "The transition across r²SCAN+rVV10's least direct gap, at Γ, is weak: its Kane energy 2|p|²/m is 0.02 eV, as a mean over polarisations (0.02 across c and 0.03 along c). That is summed over the 3 transitions within about 0.03 eV of the lowest. No transition at that point up to 3.0 eV higher has a mean Kane energy of 1 eV.", "Some polarisation reaches 1 per μm at 2.96 eV, and at 3.59 eV all of them do, a spread of 0.63 eV. By axis, it is first reached at 2.96 eV across c and 3.59 eV along c.", "Up to 10 eV, the mean ε₂, smoothed by 0.1 eV, has peaks of 0.86 at 3.9 eV and 0.26 at 5.4 eV.", "Sunlight (AM1.5G) offers 2.3 mA/cm² above the band gap of 2.92 eV, of which a film 500 nm thick on a mirror, with no reflection at its front, absorbs 2.0. With only the radiative loss of a perfect absorber with that gap, a film's efficiency would be 4.7%. That is as uncertain as the absorption near the edge.", "The shift exceeds the gap that it corrects, so the strength of the absorption near the edge is uncertain. Where that absorption is strong, the index is uncertain too, even at long wavelengths. In a magnet one shift for all transitions is crude, and those within an ion's own shell, which colour many such crystals, are missing. r²SCAN+rVV10 misplaces the f levels of Eu, so the transitions from or to them are unreliable.", "The remaining notes are on the crystal's structure and ground state.", "The magnetic order is undecided, since the lowest states are too close to rank with confidence."]}, "run_times": {"this_property": ["HSE06 single point with band energies (7 atoms, 32 k-points, bands at 2 k-points, spin-polarised): 11 s on 16 vCPUs (AMD EPYC).", "r²SCAN+rVV10 single point with independent-particle optics (7 atoms, 200 k-points, 100-point k-mesh for the optics, 92 bands, k·p interpolation between the k-points, spin-polarised): 55 s on 4 vCPUs (Intel Xeon).", "r²SCAN+rVV10 single point with independent-particle optics (7 atoms, 200 k-points, 1 k-point for the optics, 25 empty bands, spin-polarised): 1.8 min on 4 vCPUs (Intel Xeon).", "Together these used 14 vCPU-minutes."]}}